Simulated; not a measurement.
{"formula": "Tl5GaS4", "space_group": "Pmmn", "property": "Bader charges", "method": {"name": "r²SCAN+rVV10, with Bader's analysis of the density", "program": "our DFT code", "known_error": "In our tests on over 100 crystals, our DFT code's and VASP's mean charges of an element differed by 0.01 e in the median, and by about 0.3 e at most, in perchlorates, where our DFT code's match a calculation with all the electrons."}, "notes": ["A Bader charge is not an oxidation state: in a salt it's usually smaller, and in an alloy it also counts how the atoms share the space.", "Our own script averages the atoms' charges, and gives any maximum of the density on a bond between two like atoms of a non-metal or metalloid to those atoms.", "The values leave out spin–orbit coupling.", "The remaining notes are on the crystal's structure and ground state.", "Without spin–orbit coupling, a narrow gap in r²SCAN+rVV10 of a compound of Sb, Te, Hg or Tl can be too wide as well as too narrow."], "values": {"mean_charges_e": {"Tl": 0.53, "Ga": 1.28, "S": -0.98}, "mean_basin_volumes_Å3": {"Tl": 31.5, "Ga": 12.1, "S": 29.7}}, "structure": {"origin_choice": 2, "cell": {"a": 7.824, "b": 9.996, "c": 7.402}, "sites": [["Tl", "2a", 0.25, 0.25, 0.0496], ["Tl", "8g", 0.0302, 0.056, 0.7195], ["Ga", "2b", 0.25, 0.75, 0.8563], ["S", "4e", 0.25, 0.5605, 0.0308], ["S", "4f", 0.5094, 0.25, 0.3158]], "relaxed_in": "r²SCAN+rVV10", "starting_structure": "a calculated one from the Alexandria database"}, "ground_state": {"method": "r²SCAN+rVV10", "program": "our DFT code", "energy_above_hull_meV_per_atom": 51, "magnetic_order": "none"}, "run_times": {"this_property": ["Our DFT code, r²SCAN+rVV10 single point with Bader charges (20 atoms, 72 k-points): 26 s on 16 vCPUs (Intel Xeon)."]}}